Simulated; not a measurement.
{"formula": "SrFeBP2O8(OH)2", "space_group": "C2/c", "property": "electric field gradients and quadrupole couplings", "method": {"name": "r²SCAN+U (U = 2.5 eV on Fe)", "program": "dft", "known_error": "In our tests on 74 crystals, none a known magnet or with a U, 83 quadrupole couplings lay typically 10% from the measured ones, but small ones can be far off, and in four salts with nearly degenerate d orbitals Fe's Mössbauer splittings were mostly 1.6 to 3 times too large."}, "notes": ["The gradients are for atoms at rest. Vzz is the tensor's principal value of largest size. A coupling is the size of eQVzz/h, for the isotope's tabulated quadrupole moment Q (Stone, IAEA, INDC(NDS)-0833, 2021). A site's number counts its element's sites in the structure's order.", "Our tests had no ²H. Where water or a CH₃, NH₃ or NH₄ group turns, a measured coupling is an average, and can be far smaller.", "The remaining notes are on the crystal's structure and ground state.", "In our tests on oxides, the gap in r²SCAN with a U missed measured ones by 0.5 eV on average, and was about as often too wide as too narrow.", "r²SCAN+U can choose the wrong magnetic order, or give one to a crystal that really has none."], "caution": "Some of these results are doubtful; see the notes after them.", "values": {"sites": {"Sr": {"Vzz_1e21_V_per_m2": -1.97, "asymmetry": 0.8, "isotope": "87Sr", "quadrupole_coupling_size_MHz": 14.6, "highest_NQR_line_MHz": 2.3}, "Fe": {"Vzz_1e21_V_per_m2": 1.53, "asymmetry": 0.79}, "H": {"Vzz_1e21_V_per_m2": 2.98, "asymmetry": 0.14, "isotope": "2H", "quadrupole_coupling_size_MHz": 0.206, "highest_NQR_line_MHz": 0.162}, "B": {"Vzz_1e21_V_per_m2": -0.45, "asymmetry": 0.96, "Vzz_axis": "at 34° to its shortest bond (to O)", "isotope": "11B", "quadrupole_coupling_size_MHz": 0.439, "highest_NQR_line_MHz": 0.251}, "P": {"Vzz_1e21_V_per_m2": 3.62, "asymmetry": 0.94}, "O1": {"Vzz_1e21_V_per_m2": -12.4, "asymmetry": 0.68, "isotope": "17O", "quadrupole_coupling_size_MHz": 7.7, "highest_NQR_line_MHz": 2.15}, "O2": {"Vzz_1e21_V_per_m2": 12.2, "asymmetry": 0.46, "isotope": "17O", "quadrupole_coupling_size_MHz": 7.56, "highest_NQR_line_MHz": 2.18}, "O3": {"Vzz_1e21_V_per_m2": 8.11, "asymmetry": 0.14, "isotope": "17O", "quadrupole_coupling_size_MHz": 5.02, "highest_NQR_line_MHz": 1.5}, "O4": {"Vzz_1e21_V_per_m2": 8.85, "asymmetry": 0.49, "isotope": "17O", "quadrupole_coupling_size_MHz": 5.48, "highest_NQR_line_MHz": 1.58}, "O5": {"Vzz_1e21_V_per_m2": 9.08, "asymmetry": 0.55, "isotope": "17O", "quadrupole_coupling_size_MHz": 5.62, "highest_NQR_line_MHz": 1.6}}}, "structure": {"cell": {"a": 10.43, "b": 8.331, "c": 9.336, "beta": 117.18}, "sites": [["Sr", "4e", 0, 0.1505, 0.25], ["Fe", "4c", 0.25, 0.25, 0], ["H", "8f", 0.0208, 0.305, 0.5911], ["B", "4e", 0, 0.5363, 0.25], ["P", "8f", 0.2187, 0.0641, 0.6787], ["O", "8f", 0.0552, 0.3648, 0.8953], ["O", "8f", 0.1136, 0.4246, 0.2582], ["O", "8f", 0.1431, 0.1911, 0.5538], ["O", "8f", 0.1744, 0.1093, 0.1164], ["O", "8f", 0.1848, 0.083, 0.8221]], "relaxed_in": "r²SCAN+U (U = 2.5 eV on Fe)", "starting_structure": "a calculated one from the Materials Project"}, "ground_state": {"method": "r²SCAN+U", "program": "dft", "energy_above_hull_meV_per_atom": 0, "magnetic_order": "antiferromagnetic"}, "notes_on_the_results": {"notes": ["By Löwdin's projections, B's p orbital along the axis of Vzz holds 0.58 electrons, and the two across it 0.57 each on average. These counts move charge from anions to cations, so they compare only between sites with like neighbours, and to about 0.03 electron. In our tests an imbalance of under 0.2 electron followed the gradient poorly.", "The gradients are those of the magnetic state, whose order, uneven filling of the orbitals or slight distortion can give a site a gradient or an asymmetry that the structure's symmetry forbids. Where it makes a site's atoms differ, the largest is given. Vzz runs from +1.48 to +1.53 at Fe. An NQR line leaves out the hyperfine field of that order, which would split it.", "Where the asymmetry is near 1, Vzz's sign and axis say little.", "The remaining notes are on the crystal's structure and ground state.", "The crystal's relaxation began in space group P-1 with 34 atoms in the primitive cell, and ended within 0.03 Å of the higher symmetry of space group C2/c."]}, "run_times": {"this_property": ["r²SCAN+U single point with electric field gradients (34 atoms, 120 k-points, spin-polarised): 49 s on 16 vCPUs (AMD EPYC).", "r²SCAN+U single point (34 atoms, 120 k-points, spin-polarised): 68 s on 16 vCPUs (AMD EPYC).", "Together these used 31 vCPU-minutes."]}}